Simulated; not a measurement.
{"formula": "ZnB4O7", "space_group": "Cmcm", "property": "surface energy and band edges", "of": {"face": "(0 1 0)", "termination": "O, with 2 B (out of B2O4) at 0.74 Å, Zn at 1.01 Å, 4 O (out of B2O4) at 1.55 Å and 2 O at 2.58 Å beneath it as cut"}, "method": {"name": "r²SCAN on a slab, with HSE06 for the band edges that are marked so", "program": "dft", "known_error": "In our tests on ten faces, ionisation energies were on average 0.4 eV off in HSE06 and 0.8 in r²SCAN, and up to 1.1 and 1.7 too low (MgO), and seven faces' affinities 0.3 and 0.4 eV off on average, and up to 0.9 and 1.2; the surface energy is untested."}, "notes": ["The band edges are the crystal's own, and leave out the face's states in the gap.", "The cut isn't flat, but goes round some atoms.", "The cut breaks 7.2 B–O (1.56 Å) and 7.2 Zn–O (2.02 Å) bonds per nm², for the two new faces together.", "The slab is bare and stoichiometric. A learned potential (PET-OMat) chose its cut and starting positions, from which r²SCAN relaxed it, with its middle held. A reconstruction may have been missed.", "The remaining notes are on the crystal's structure and ground state.", "A real form can lie above another if it is made at high pressure or temperature. DFT can also misrank two forms, as r²SCAN puts rutile above anatase, and hcp Co above bcc.", "The gap in r²SCAN is typically 20 to 30% too narrow, by our tests."], "caution": "Some of these results are doubtful; see the notes after them.", "values": {"surface_energy_J_per_m2": 0.9, "ionisation_energy_eV": 6.79, "electron_affinity_eV": 0.43, "ionisation_energy_hse06_eV": 7.65, "electron_affinity_hse06_eV": -0.09, "gap_at_face_eV": 4.53, "empty_surface_states_below_conduction_bottom_eV": 1.83, "tensile_surface_stress_averaged_over_directions_N_per_m": 1.0, "outer_atoms_move_out_from_slab_middle_A": {"O": -0.11}}, "structure": {"cell": {"a": 10.813, "b": 6.482, "c": 5.163}, "sites": [["Zn", "4c", 0, 0.2335, 0.25], ["B", "8e", 0.2977, 0, 0], ["B", "8g", 0.1174, 0.8079, 0.25], ["O", "4c", 0, 0.9218, 0.25], ["O", "8g", 0.2202, 0.976, 0.25], ["O", "16h", 0.1279, 0.317, 0.5219]], "relaxed_in": "r²SCAN", "starting_structure": "a calculated one from the Materials Project", "slab": {"atoms": 144, "thickness_A": 19.4, "surface_cell": {"a": 5.16, "b": 10.81, "gamma": 90.0}}}, "ground_state": {"method": "r²SCAN", "program": "dft", "energy_above_hull_meV_per_atom": 22, "magnetic_order": "none"}, "notes_on_the_results": {"notes": ["The gap is wider than any in our tests, so the band edges may be off by more than in those.", "The remaining notes are on the crystal's structure and ground state.", "The crystal lies 22 meV per atom above another structure of this formula, one from the Materials Project in space group Pbca."]}, "run_times": {"this_property": ["The learned potential PET-OMat, first guess at the structure, which DFT may not use (24 atoms): 8 s on 4 vCPUs (Intel Xeon).", "The learned potential PET-OMat, screening and relaxations of candidate slabs, 4 runs: from 1.7 min (at most 128 atoms, 1 face) to 11 min (at most 128 atoms, 13 faces) on 16 vCPUs, summing to 18 min.", "r²SCAN relaxation in a fixed cell, 6 runs (cell with vacuum): from 14 s (48 atoms, 12 k-points, 6 steps) to 59 s (96 atoms, 8 k-points, 8 steps) on 16 vCPUs (AMD EPYC), summing to 3.0 min.", "r²SCAN single point, 6 runs (cell with vacuum): from 11 s (48 atoms, 16 k-points) to 69 s (144 atoms, 8 k-points) on 16 vCPUs (AMD EPYC), summing to 2.7 min.", "r²SCAN single point, 6 runs: from 11 s (24 atoms, 80 k-points) to 32 s (48 atoms, 16 k-points, cell with vacuum) on 4 vCPUs (AMD EPYC), summing to 1.7 min.", "r²SCAN single point with band energies, 3 runs (cell with vacuum): from 34 s (72 atoms, 16 k-points, bands at 22 k-points) to 93 s (144 atoms, 8 k-points, bands at 18 k-points) on 16 vCPUs (AMD EPYC), summing to 2.8 min.", "r²SCAN single point with band energies, 2 runs (24 atoms, bands at 1 k-point): 5 s (36 k-points) and 6 s (48 k-points) on 4 vCPUs (AMD EPYC).", "HSE06 single point with band energies (24 atoms, 36 k-points, bands at 3 k-points): 15 s on 16 vCPUs (AMD EPYC).", "HSE06 single point, 3 runs (6 k-points, cell with vacuum): from 2.4 min (48 atoms) to 21 min (96 atoms) on 16 vCPUs (AMD EPYC), summing to 26 min.", "Together these used 14 vCPU-hours.", "These runs were for 3 cuts of its faces together."]}}